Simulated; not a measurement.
{"formula": "SrAuSi3", "space_group": "I4mm", "property": "vacancy", "of": {"defect": "Sr vacancy", "charge": 0}, "method": {"name": "r²SCAN supercell, relaxed in a fixed cell", "program": "dft", "known_error": "In 25 pure metals the vacancy's energy was 0.3 eV from the measured one on average and up to 1.1 eV off; no alloy or metallic compound was checked, and of magnetic compounds only two oxides, whose O vacancies were 0.3 and 0.9 eV too high."}, "notes": ["It is in a supercell of 50 atoms that repeats every 9.9 Å.", "Its cell was run without spin, so no moment was looked for.", "In the compound the chemical potential of Sr is at most its element's, and wherever it is lower, the vacancy costs less by as much.", "The values leave out spin–orbit coupling."], "structure": {"cell": {"a": 4.42, "c": 9.936}, "sites": [["Sr", "2a", 0, 0, 0], ["Au", "2a", 0, 0, 0.3656], ["Si", "2a", 0, 0, 0.6195], ["Si", "4b", 0, 0.5, 0.2431]], "relaxed_in": "r²SCAN", "starting_structure": "a calculated one from the Materials Project"}, "values": {"formation_energy_with_its_atom_put_in_its_element_eV": 3.19, "the_same_with_no_atom_moved_eV": 3.35, "element_as": "fcc Sr (space group Fm-3m, ferromagnetic in r²SCAN, unlike the real metal; the moments lower that metal by about 8 meV per Sr atom)", "change_of_net_moment_muB": null}, "ground_state": {"method": "r²SCAN", "program": "dft", "energy_above_hull_meV_per_atom": 77, "magnetic_order": "none"}, "notes_on_the_results": {"notes": ["Relaxing moves the nearest atoms: 13 Si by between 0.09 Å inwards and 0.02 Å outwards; 5 Au by 0.02 Å outwards on average.", "A learned potential (PET-OMat) gave DFT its first guess, and found no other low minimum by pushing the atoms around this vacancy."]}, "run_times": {"this_property": ["The learned potential PET-OMat, relaxations of a supercell with a vacancy (49 atoms, 1 defect position): 37 s on 16 vCPUs (AMD EPYC).", "r²SCAN relaxation in a fixed cell (49 atoms, 18 k-points, 4 steps): 33 s on 16 vCPUs (AMD EPYC).", "r²SCAN relaxation in a fixed cell (50 atoms, 18 k-points, 4 steps): 5 s on one H100 GPU.", "r²SCAN single point, 3 runs: from 10 s (5 atoms, 180 k-points) to 47 s (49 atoms, 18 k-points) on 4 vCPUs, summing to 92 s.", "r²SCAN single point (49 atoms, 150 k-points): 8 s on one H100 GPU.", "Together these used 25 vCPU-minutes and 12 s of an H100.", "Its runs, timed or not, include those on the perfect crystal, but not any shared ones behind its element's energy."]}}